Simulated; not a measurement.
{"formula": "ZnGaAlTe4", "space_group": "I-4", "property": "band gap under pressure", "method": {"name": "r²SCAN+rVV10, from cells of slightly less and more volume with the shape and atoms relaxed, at 0 K", "program": "dft", "known_error": "In our tests of r²SCAN on nine mostly stiff crystals without moments, the gap's dE/d ln V was on average 1.0 eV from the measured one and its dE/dP 7 meV per GPa, though a soft crystal's error per GPa can be many times that."}, "notes": ["The slopes leave out spin–orbit coupling, which can change them.", "The remaining notes are on the crystal's structure and ground state.", "The gap in r²SCAN+rVV10 is typically 20 to 30% too narrow, by our tests.", "With spin–orbit coupling a gap in r²SCAN+rVV10 is usually too narrow, so it needn't be nearer the real one than the gap without."], "caution": "Some of these results are doubtful; see the notes after them.", "structure": {"cell": {"a": 5.985, "c": 11.837}, "sites": [["Zn", "2a", 0, 0, 0], ["Ga", "2c", 0, 0.5, 0.25], ["Al", "2b", 0, 0, 0.5], ["Te", "8g", 0.2341, 0.263, 0.6328]], "relaxed_in": "r²SCAN+rVV10", "starting_structure": "a calculated one from the Open Quantum Materials Database"}, "values": {"gap_slope_with_pressure_meV_per_GPa": -80.3, "gap_slope_with_log_volume_eV": 2.99, "least_direct_gap_slope_with_log_volume_eV": null, "hydrostatic_bulk_modulus_GPa": 37.2}, "ground_state": {"method": "r²SCAN+rVV10", "program": "dft", "energy_above_hull_meV_per_atom": 1, "band_gap_eV": 1.5, "band_gap_with_spin_orbit_eV": 1.24, "magnetic_order": "none"}, "notes_on_the_results": {"notes": ["With 2% less and more volume (steps of 0.02 in ln V), and the shape and atoms relaxed, the pressure changes by +0.78 and −0.71 GPa, which is a bulk modulus of 37.2 GPa. Each 1% of volume changes a by 0.37% and c by 0.27%.", "The r²SCAN+rVV10 gap changes by −61 meV when squeezed and by +58 meV when stretched, so dE/d ln V is 2.99 eV and dE/dP is −80.3 meV per GPa.", "The least direct gap changes by −86 meV when squeezed and by +55 meV when stretched. Those make no single slope. The squeezed side alone gives a dE/d ln V of 4.29 eV and the stretched side 2.73, and neither counts as a result."]}, "run_times": {"this_property": ["r²SCAN+rVV10 relaxation in a fixed cell, 5 runs (7 atoms, 200 k-points): from 10 s (2 steps) to 17 s (3 steps) on 16 vCPUs (AMD EPYC), summing to 69 s.", "r²SCAN+rVV10 single point with band energies, 3 runs (7 atoms, 4×4×4 k-mesh, bands at 44 k-points): 19 to 20 s each on 4 vCPUs (AMD EPYC), summing to 59 s.", "Together these used 22 vCPU-minutes."]}}